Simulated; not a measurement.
{"formula": "LiHgZn2F8", "space_group": "Cmmm", "property": "band gap", "method": {"name": "HSE06, without phonons or spin–orbit coupling, but for the values that name the coupling", "program": "dft", "known_error": "We have no test on such magnets, and in our tests on 44 magnetic insulators of 3d metals HSE06 missed the measured gap by 0.7 eV on average."}, "notes": ["Whether the gap is direct is judged in the zone of the magnetic cell, which is twice as large as the crystal's primitive cell and folds its bands.", "That is with the moments along c, and is only an estimate, since a magnet's band edges may be other states in the two methods.", "The remaining notes are on the crystal's structure and ground state.", "r²SCAN can choose the wrong magnetic order, or give one to a crystal that really has none."], "values": {"band_gap_eV": 1.39, "gap_type": "indirect", "least_direct_gap_eV": 1.42, "band_gap_with_spin_orbit_eV": 1.41, "sizes_of_the_largest_moments_within_atomic_spheres_μB": {"Hg": 0.34, "F": 0.16}}, "structure": {"cell": {"a": 6.804, "b": 7.123, "c": 6.179}, "sites": [["Li", "2a", 0, 0, 0], ["Hg", "2d", 0, 0, 0.5], ["Zn", "4l", 0, 0.5, 0.2387], ["F", "4i", 0, 0.3116, 0], ["F", "4j", 0, 0.327, 0.5], ["F", "8o", 0.1995, 0, 0.2383]], "relaxed_in": "r²SCAN", "starting_structure": "a calculated one from the Alexandria database"}, "ground_state": {"method": "r²SCAN", "program": "dft", "energy_above_hull_meV_per_atom": 34, "band_gap_eV": 0.29, "band_gap_with_spin_orbit_eV": 0.3, "magnetic_order": "antiferromagnetic"}, "notes_on_the_results": {"notes": ["The gap with spin–orbit coupling is HSE06's, plus the 0.02 eV that the coupling adds to the gap in r²SCAN on this structure.", "The coupling changes the ground state's gap by at most a third, and on average narrows its direct gaps by under a third of the least one, so the bands are taken not to be inverted by it."]}, "run_times": {"this_property": ["HSE06 single point with band energies, 2 runs (24 atoms, 30 k-points, spin-polarised): 1.9 min (bands at 8 k-points) and 2.8 min (bands at 16 k-points) on 16 vCPUs (Intel Xeon)."]}}